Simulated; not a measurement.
{"formula": "TlBa2CuHgO5", "space_group": "I4mm", "property": "plasma frequency and Fermi velocity", "method": {"name": "r²SCAN+U (U = 3 eV on Cu)", "program": "The DFT code and BoltzTraP2 26.3.1", "known_error": "In our tests on 28 metals, its plasma frequencies missed the measured ones by 13% in the median and were mostly too high, most of all in the magnets Fe and FeSn, at 1.7 and 2.6 times the measured."}, "notes": ["BoltzTraP2 interpolated the bands from 429 irreducible k-points. The sums over the Fermi surface are at 300 K, without spin–orbit coupling. The plasma frequency is Drude's, unscreened. All electrons are taken to have one mean free path λ, which isn't calculated. Correlations that make electrons heavier are left out.", "These figures depend on the U, and this method can leave a real Mott insulator metallic.", "These are the figures of the magnetic order that is given, and can change much with that order.", "The remaining notes are on the crystal's structure and ground state.", "r²SCAN+U can choose the wrong magnetic order, or give one to a crystal that really has none."], "caution": "Some of these results are doubtful; see the notes after them.", "structure": {"cell": {"a": 3.865, "c": 23.564}, "sites": [["Tl", "2a", 0, 0, 0], ["Ba", "2a", 0, 0, 0.2171], ["Ba", "2a", 0, 0, 0.3834], ["Cu", "2a", 0, 0, 0.803], ["Hg", "2a", 0, 0, 0.5938], ["O", "2a", 0, 0, 0.5085], ["O", "2a", 0, 0, 0.6775], ["O", "2a", 0, 0, 0.9083], ["O", "4b", 0, 0.5, 0.297]], "relaxed_in": "r²SCAN+U (U = 3 eV on Cu)", "starting_structure": "a calculated one from the Materials Project"}, "values": {"plasma_frequency_eV": 1.9, "rms_fermi_velocity_1e5_m_per_s": 3.92, "resistivity_times_mean_free_path_1e-16_ohm_m2": 58.7, "lowest_plasma_frequency_eV": 0.04, "highest_plasma_frequency_eV": 2.32, "resistivity_times_mean_free_path_along_best_axis_1e-16_ohm_m2": 39.1, "resistivity_times_mean_free_path_along_worst_axis_1e-16_ohm_m2": null}, "ground_state": {"method": "r²SCAN+U", "program": "dft", "energy_above_hull_meV_per_atom": 78, "magnetic_order": "antiferromagnetic", "kind_of_order_is_decided_in_this_method": false}, "notes_on_the_results": {"notes": ["The plasma frequency is 2.32 eV in the ab plane and 0.04 along c, with a root mean square of 1.90. On their own k-mesh, these sums have 0.16 states per eV and atom at the Fermi level.", "The resistivity times λ is 39.1 × 10⁻¹⁶ Ω m² in the ab plane and over 100000 along c, with a harmonic mean of 58.7. A product of over 999 isn't given as a value, since it is only rough, and the k-mesh's noise can make it far too low.", "A plasma frequency under 0.2 eV may be mostly the k-mesh's noise.", "The remaining notes are on the crystal's structure and ground state.", "The magnetic order is undecided, since the lowest states are too close to rank with confidence.", "The crystal comes out as a metal with its U, which suits insulators: a U favours moments, and an order of charges or orbitals that would open a gap can be missed."]}, "run_times": {"this_property": ["r²SCAN+U single point with band energies, 7 runs (20 atoms, 392 k-points, spin-polarised): from 38 s (bands at 36 k-points) to 3.1 min (bands at 320 k-points) on 16 vCPUs (AMD EPYC), summing to 14 min.", "BoltzTraP2, band interpolation and Boltzmann transport, 4 runs (20 atoms, 10 bands): from 5 s (36 irreducible k-points) to 9 s (429 irreducible k-points) on 4 vCPUs (AMD EPYC), summing to 26 s.", "Together these used 3.7 vCPU-hours."]}}